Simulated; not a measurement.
{"material": "amorphous SiO₂/largely crystalline HfO₂ with an oxide layer of 50% Mg and 50% Po, at 10.9×10¹⁴ cations/cm²", "family": "thinner and thicker dipole layers between amorphous silica and largely crystalline hafnia", "design": {"dopant": "Mg", "codopant": "Po", "share": 50, "cations": 12}, "added_cations_1e14_per_cm2": {"Mg": 5.44, "Po": 5.44}, "method": "Learned potentials made this structure. NEP89 quenched the two films, and PET-MAD relaxed them, and then, with every mass set to 25 u, melted the middle of the stack at 5000 K, held it at 3200 K for 4.5 ps, cooled it to 1400 K in 9 ps and then to 100 K, and relaxed it. r²SCAN at 500 eV (PAW, Γ point, dipole correction) then relaxed it for up to 12 steps, towards 0.12 eV/Å. Atoms tagged 0 stayed where the potentials put them, and those tagged 2 moved as one body. The undoped stacks' and crystalline oxides' values were calculated beforehand in the DFT code, with the same PAW files. A threshold shift is the vacuum step of a blank, which is the same stack with a layer of HfO₂, less this stack's. The blank's layer has as many cations as this one. What HSE06 adds to the blank is taken from a blank with eight. No cell was tested for whether bonds still join the silica to the hafnia.", "check_against_measurements": "At this dose the method failed its check. With La, Al and Y, mean shifts from the blank were 0.37 V off, where predicting no shift gives 0.29, though the three came out in the measured order. From the stack with no layer, which wasn't the check's zero, they were 0.20 V off. The measured values were interpolated or scaled from other doses, and the other elements and quantities are unchecked at this one. Measured with Mg alone, in other stacks: −0.2 V (Ritzenthaler et al., ICICDT 2015) and −0.5 V (Sato et al., VLSI Symposium 2008), both at unknown doses. No measured shift was compared for Po.", "limits": "There is no silicon channel, gate metal or fixed charge, and the layer was put at the interface by hand. The potentials have no explicit long-range electrostatics. PET-MAD's energies favour large dipoles more than r²SCAN's do, so it probably exaggerates differences between layers. The slab's free faces can set its gap. The melt's height is fixed by an assumed volume for each oxide, which the added thickness mostly repeats.", "note": "This is one small glass. Its step scatters from glass to glass by 0.6 to 1.2 V, depending on the layer, so only the mean of many is a prediction. A state's shares are as the DFT code divides it among the atoms, and another division would give other shares.", "zero_of_the_shifts": "The blank only adds HfO₂ to HfO₂, which should shift nothing, yet its vacuum step lies 0.41 ± 0.05 V from that of the stack with no layer, for an unknown cause. So the zero of these shifts is unsure by about that much, and those from the blank were mostly more negative than the measured ones.", "threshold_shift_of_all_cells_V": {"mean": -0.661, "standard_error": 0.072, "cells": 127, "mean_from_the_stack_with_no_layer": -0.252}, "r2SCAN": {"vacuum_step_hafnia_less_silica_eV": -1.83, "slab_gap_eV": 2.176, "highest_filled_state_shares": {"O": 0.93, "Si": 0.01, "Hf": 0.0, "Po": 0.0, "Mg": 0.06}, "lowest_empty_state_shares": {"O": 0.48, "Si": 0.02, "Hf": 0.04, "Po": 0.45, "Mg": 0.01}, "threshold_shift_V": -0.026, "largest_force_left_eV_per_angstrom": 0.042, "dopants": {"Mg": {"effective_coordination_number": 4.16, "oxygen_bond_angstrom": 2.003, "share_of_its_oxygens_on_Si": 0.3, "share_of_its_oxygens_on_Hf": 0.4}, "Po": {"effective_coordination_number": 3.89, "oxygen_bond_angstrom": 2.112, "share_of_its_oxygens_on_Si": 0.38, "share_of_its_oxygens_on_Hf": 0.42}}, "Si_O_Si_bridges": 43, "oxygens_on_one_Si": 11, "O_O_bonds": 0}, "structure_from_the_learned_potentials": {"cell_angstrom": [10.5, 10.5, 30.0], "elements": "O O Si O O Si O Si Si O O O Si O O O O O O O O O O Si O O O O O Si Si O Si Si O O O O Si O O O O Si Si O Si Si Si O O Si Si O Si O O O Si O O O Si O Si O O Si O O O Si O O Hf O O O Hf O Hf O O O O O O Hf O O Hf O O O O O Hf O Hf O Hf O Hf O Hf Hf O Hf Hf Hf O Hf O O Hf O O Hf O Hf O Hf O O O O O O O O Hf Hf O Hf O O O O Hf O Hf O O O Po Mg Po Mg Mg O O O Mg O O O Mg O Po O Po Mg O O O Po O Po O O O O O O", "tags": "101110010000011110111100011001100101111000100010100000101101001000011010121221211211122112111121122211222212222121212122112212211112111222211212111111111111111111111111111111", "positions_angstrom": [[6.627, 7.076, 11.338], [4.267, 9.809, 8.829], [1.528, 1.225, 11.512], [7.687, 4.111, 16.48], [0.047, 1.254, 10.893], [1.011, 0.326, 6.781], [6.202, 9.382, 6.908], [6.969, 0.42, 11.696], [4.406, 6.244, 7.25], [1.91, 1.123, 5.68], [3.037, 5.492, 7.641], [6.726, 3.792, 5.22], [10.164, 8.204, 6.669], [1.109, 6.54, 10.035], [6.306, 0.15, 13.156], [8.688, 2.621, 19.062], [9.477, 3.743, 11.127], [7.624, 4.59, 7.639], [2.276, 8.65, 10.204], [4.794, 8.014, 13.181], [1.887, 0.658, 13.012], [2.566, 0.685, 10.397], [8.337, 10.475, 7.899], [10.288, 6.881, 9.21], [7.386, 8.302, 8.947], [1.811, 3.952, 9.359], [7.612, 9.485, 11.191], [5.408, 3.419, 7.502], [9.9, 5.67, 8.204], [2.308, 7.16, 10.993], [5.126, 6.883, 12.041], [10.489, 1.35, 7.487], [3.357, 1.663, 6.207], [2.568, 3.933, 10.776], [8.288, 2.269, 6.567], [2.385, 5.256, 11.674], [4.044, 3.327, 10.413], [3.608, 10.237, 17.797], [7.678, 8.02, 10.489], [9.252, 4.658, 5.717], [2.946, 2.609, 7.488], [0.332, 9.541, 6.056], [3.971, 7.0, 10.925], [2.288, 4.052, 7.816], [7.985, 3.82, 6.248], [8.599, 2.178, 9.203], [9.219, 2.246, 10.743], [4.647, 9.438, 7.288], [2.728, 9.935, 9.379], [0.233, 6.815, 6.034], [1.908, 10.267, 8.006], [6.268, 4.406, 8.492], [8.918, 1.454, 7.805], [4.84, 5.424, 5.884], [4.225, 0.359, 16.423], [10.433, 8.205, 8.283], [1.685, 7.521, 12.496], [6.474, 3.744, 9.935], [7.622, 9.087, 7.562], [9.093, 7.144, 10.412], [4.16, 0.255, 6.434], [5.475, 5.844, 8.459], [5.925, 4.18, 13.452], [4.175, 7.852, 7.04], [10.364, 5.351, 6.672], [8.543, 8.26, 6.509], [1.026, 4.237, 6.815], [5.505, 2.745, 10.792], [5.851, 1.148, 10.675], [4.233, 2.712, 5.29], [8.159, 1.5, 11.743], [5.255, 3.833, 5.906], [8.458, 5.982, 18.794], [6.918, 0.865, 24.719], [7.314, 2.632, 20.652], [6.922, 4.364, 24.729], [1.667, 0.863, 24.72], [9.933, 7.819, 17.181], [2.963, 9.605, 24.351], [10.01, 5.274, 13.757], [7.19, 6.177, 20.692], [9.689, 2.613, 22.96], [3.236, 5.9, 18.927], [5.918, 8.236, 16.552], [5.781, 0.897, 21.11], [9.36, 7.865, 24.772], [6.967, 6.111, 22.767], [9.777, 9.608, 16.322], [5.821, 4.414, 21.095], [6.963, 9.614, 22.762], [1.934, 6.102, 20.58], [8.391, 7.882, 20.65], [3.446, 2.686, 19.031], [0.38, 9.165, 14.78], [6.968, 2.621, 22.765], [0.674, 2.604, 19.097], [9.845, 4.332, 19.281], [1.715, 6.109, 22.767], [2.965, 2.608, 24.353], [6.919, 7.866, 24.721], [7.102, 9.552, 20.642], [8.316, 0.779, 20.774], [8.215, 9.611, 24.346], [4.435, 9.607, 22.96], [0.301, 0.862, 23.246], [8.216, 2.611, 24.35], [5.934, 7.863, 21.205], [8.216, 6.112, 24.353], [2.964, 6.106, 24.355], [0.3, 7.862, 23.247], [4.109, 7.859, 24.778], [4.714, 1.006, 19.309], [4.113, 4.357, 24.779], [0.508, 9.586, 19.231], [5.55, 7.859, 23.25], [0.605, 7.82, 21.13], [4.438, 6.109, 22.967], [9.807, 0.889, 19.336], [1.667, 7.858, 24.722], [0.304, 4.362, 23.25], [3.081, 0.705, 20.544], [1.803, 9.636, 20.725], [9.36, 0.859, 24.771], [9.687, 9.613, 22.954], [7.924, 9.9, 15.777], [4.108, 0.854, 24.773], [1.718, 2.618, 22.766], [0.556, 0.919, 21.086], [0.574, 4.388, 20.993], [0.532, 6.204, 19.107], [4.598, 4.373, 19.401], [5.554, 4.361, 23.254], [4.569, 9.968, 15.089], [2.031, 2.618, 20.579], [3.128, 1.402, 15.792], [4.44, 2.611, 22.966], [1.714, 9.61, 22.764], [9.363, 4.36, 24.773], [5.549, 0.859, 23.248], [8.375, 4.427, 20.805], [9.829, 7.907, 19.239], [1.671, 4.361, 24.728], [7.457, 4.578, 13.601], [9.688, 6.112, 22.964], [3.308, 2.178, 13.852], [8.928, 4.188, 14.905], [3.917, 7.86, 18.259], [6.868, 9.806, 17.461], [0.902, 6.399, 16.871], [5.707, 2.994, 12.361], [5.57, 1.091, 17.008], [5.833, 9.769, 19.12], [6.024, 2.992, 16.49], [2.319, 7.846, 17.103], [2.969, 8.092, 20.16], [1.968, 2.797, 11.799], [1.368, 5.235, 13.471], [5.204, 3.488, 14.742], [2.186, 8.314, 14.335], [5.915, 6.164, 19.126], [0.802, 2.664, 16.451], [8.88, 5.095, 12.267], [3.082, 4.383, 20.886], [0.079, 4.506, 17.176], [1.733, 6.489, 14.997], [6.895, 5.851, 17.223], [8.503, 9.675, 18.679], [6.28, 8.956, 14.489], [5.123, 5.468, 12.836], [5.245, 4.578, 17.38], [9.837, 2.49, 15.199], [5.96, 2.654, 19.179], [2.019, 3.538, 14.545], [10.338, 0.774, 17.287]]}, "structure_after_r2SCAN": {"cell_angstrom": [10.5, 10.5, 30.0], "elements": "O O Si O O Si O Si Si O O O Si O O O O O O O O O O Si O O O O O Si Si O Si Si O O O O Si O O O O Si Si O Si Si Si O O Si Si O Si O O O Si O O O Si O Si O O Si O O O Si O O Hf O O O Hf O Hf O O O O O O Hf O O Hf O O O O O Hf O Hf O Hf O Hf O Hf Hf O Hf Hf Hf O Hf O O Hf O O Hf O Hf O Hf O O O O O O O O Hf Hf O Hf O O O O Hf O Hf O O O Po Mg Po Mg Mg O O O Mg O O O Mg O Po O Po Mg O O O Po O Po O O O O O O", "tags": "101110010000011110111100011001100101111000100010100000101101001000011010121221211211122112111121122211222212222121212122112212211112111222211212111111111111111111111111111111", "positions_angstrom": [[6.687, 7.186, 11.372], [4.267, 9.809, 8.829], [1.605, 1.335, 11.498], [7.912, 4.484, 16.26], [0.109, 1.354, 10.918], [1.011, 0.326, 6.781], [6.202, 9.382, 6.908], [7.04, 0.538, 11.59], [4.406, 6.244, 7.25], [1.91, 1.123, 5.68], [3.037, 5.492, 7.641], [6.726, 3.792, 5.22], [10.164, 8.204, 6.669], [1.108, 6.589, 10.049], [6.327, 0.313, 13.027], [9.02, 3.094, 18.859], [9.56, 3.849, 11.018], [7.624, 4.59, 7.639], [2.259, 8.7, 10.188], [4.939, 8.122, 13.235], [2.041, 0.826, 12.997], [2.606, 0.737, 10.378], [8.337, 10.475, 7.899], [10.288, 6.881, 9.21], [7.386, 8.302, 8.947], [1.766, 3.976, 9.338], [7.693, 9.582, 11.146], [5.408, 3.419, 7.502], [9.9, 5.67, 8.204], [2.364, 7.213, 10.962], [5.18, 7.015, 12.05], [10.489, 1.35, 7.487], [3.357, 1.663, 6.207], [2.618, 4.019, 10.69], [8.288, 2.269, 6.567], [2.515, 5.368, 11.554], [4.067, 3.386, 10.248], [3.851, 10.618, 17.729], [7.716, 8.092, 10.485], [9.252, 4.658, 5.717], [2.946, 2.609, 7.488], [0.332, 9.541, 6.056], [4.048, 7.178, 10.924], [2.288, 4.052, 7.816], [7.985, 3.82, 6.248], [8.599, 2.178, 9.203], [9.284, 2.344, 10.706], [4.647, 9.438, 7.288], [2.735, 9.972, 9.37], [0.233, 6.815, 6.034], [1.908, 10.267, 8.006], [6.268, 4.406, 8.492], [8.918, 1.454, 7.805], [4.84, 5.424, 5.884], [4.397, 0.707, 16.312], [10.433, 8.205, 8.283], [1.817, 7.575, 12.491], [6.528, 3.817, 9.954], [7.622, 9.087, 7.562], [9.09, 7.135, 10.421], [4.16, 0.255, 6.434], [5.475, 5.844, 8.459], [5.988, 4.284, 13.325], [4.175, 7.852, 7.04], [10.364, 5.351, 6.672], [8.543, 8.26, 6.509], [1.026, 4.237, 6.815], [5.506, 2.806, 10.71], [5.914, 1.23, 10.571], [4.233, 2.712, 5.29], [8.211, 1.623, 11.718], [5.255, 3.833, 5.906], [8.788, 6.428, 18.616], [7.289, 1.358, 24.501], [7.636, 3.109, 20.421], [7.292, 4.858, 24.511], [2.037, 1.356, 24.502], [10.264, 8.256, 17.034], [3.333, 10.098, 24.132], [10.026, 5.624, 13.493], [7.527, 6.64, 20.471], [10.059, 3.106, 22.742], [3.551, 6.354, 18.701], [6.159, 8.537, 16.479], [6.133, 1.426, 20.879], [9.73, 8.358, 24.554], [7.337, 6.604, 22.549], [10.004, 10.013, 16.16], [6.173, 4.872, 20.86], [7.334, 10.108, 22.544], [2.298, 6.586, 20.382], [8.728, 8.349, 20.464], [3.778, 3.158, 18.816], [0.63, 9.481, 14.669], [7.338, 3.114, 22.547], [1.002, 3.054, 18.914], [10.176, 4.796, 19.111], [2.085, 6.602, 22.549], [3.336, 3.102, 24.135], [7.289, 8.359, 24.503], [7.451, 10.011, 20.433], [8.656, 1.247, 20.556], [8.585, 10.104, 24.128], [4.805, 10.1, 22.742], [0.671, 1.356, 23.028], [8.586, 3.104, 24.132], [6.274, 8.34, 20.974], [8.586, 6.605, 24.134], [3.334, 6.6, 24.137], [0.671, 8.355, 23.028], [4.479, 8.352, 24.559], [5.042, 1.475, 19.114], [4.484, 4.85, 24.561], [0.849, 10.063, 19.023], [5.92, 8.352, 23.032], [0.946, 8.308, 20.914], [4.808, 6.602, 22.749], [10.149, 1.361, 19.147], [2.037, 8.352, 24.504], [0.674, 4.855, 23.032], [3.432, 1.195, 20.361], [2.168, 10.113, 20.506], [9.73, 1.352, 24.553], [10.057, 10.106, 22.736], [8.133, 10.182, 15.572], [4.478, 1.347, 24.555], [2.088, 3.112, 22.548], [0.912, 1.389, 20.878], [0.941, 4.872, 20.789], [0.888, 6.677, 18.911], [4.922, 4.851, 19.18], [5.925, 4.854, 23.036], [4.751, 10.233, 15.047], [2.376, 3.095, 20.378], [3.236, 1.656, 15.681], [4.81, 3.104, 22.748], [2.084, 10.103, 22.545], [9.733, 4.853, 24.555], [5.919, 1.352, 23.029], [8.722, 4.89, 20.626], [10.176, 8.379, 19.079], [2.041, 4.855, 24.51], [7.533, 4.624, 13.29], [10.058, 6.605, 22.745], [3.404, 2.403, 13.748], [9.019, 4.437, 14.589], [4.272, 8.286, 18.047], [7.141, 10.187, 17.277], [1.209, 6.786, 16.819], [5.578, 3.078, 12.29], [5.75, 1.472, 16.838], [6.15, 10.232, 18.937], [6.232, 3.398, 16.428], [2.733, 8.234, 16.79], [3.31, 8.546, 19.97], [2.064, 2.908, 11.746], [1.401, 5.562, 13.343], [5.34, 3.627, 14.663], [2.362, 8.487, 14.285], [6.256, 6.618, 18.904], [0.978, 3.104, 16.26], [8.941, 5.344, 11.971], [3.447, 4.861, 20.684], [0.308, 4.924, 17.035], [1.837, 6.698, 14.943], [7.242, 6.25, 17.011], [8.816, 10.103, 18.472], [6.427, 9.222, 14.37], [5.147, 5.58, 12.798], [5.512, 5.112, 17.133], [10.041, 2.852, 15.004], [6.308, 3.135, 18.879], [2.167, 3.829, 14.379], [10.577, 1.212, 17.086]]}, "run_times": ["melt and quench of 2 cells with the learned potential PET-MAD, 64 runs (174 atoms): 2,159 to 5,844 s each on 4 vCPUs (AMD EPYC, Intel Xeon).", "r²SCAN relaxation, 128 runs (174 atoms): 508 to 2,954 s each on 16 vCPUs (AMD EPYC, Intel Xeon).", "HSE06 single point, 4 runs (174 atoms): 959 to 1,443 s each on 16 vCPUs (AMD EPYC)."]}